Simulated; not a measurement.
{"material": "amorphous Zr₀.₈Hf₀.₂O₂ on InAs", "family": "amorphous insulators on silicon, germanium and other cubic channels", "design": {"channel": "InAs", "host": "Zr", "guest": "Hf", "share": 0.2, "nitrogen": 0}, "what": "one cell of amorphous Zr₀.₈Hf₀.₂O₂", "formula": "Hf7Zr28O70", "method": "Quenched from the melt with the learned potential PET-MAD, which also gave the vibrations, and relaxed with its cell in r²SCAN (our DFT code). The gap with vibrations is from one snapshot, so its difference from the gap at rest is noisy. A gap is at Γ. It passes over one filled level for every 20 anions, and up to as many empty ones that are spread over fewer than ten atoms. The optical permittivity is from r²SCAN in VASP.", "check_against_measurements": {"summary": "This method failed its check, against internal photoemission from one group on 12 channels and photoemission from seven groups on silicon. Between channels, a change in the insulator's conduction edge over the channel's valence edge was 0.68 eV off (root mean square), where 0.5 was allowed and predicting no change gives 0.70. A change of insulator was 0.69 eV off for electrons, against 0.64, and 0.87 for holes, against 0.92. Without silica, both were about twice as far off as predicting no change. Against internal photoemission, the conduction edges of insulators other than silica lay 0.5 eV too low on silicon, on average, and 0.5 eV too high on germanium. Barriers for holes were 0.7 eV too high on average, and Al₂O₃'s and HfO₂'s on silicon 0.9 to 2.3 eV too high. Nine of the alloy channels weren't compared, SiGe among them. The channel's gap, which the barrier for electrons subtracts, is unchecked, as are the density, the permittivity and the bonds.", "properties": {}}, "caveats": ["By our own rule, a cell is partly crystallised if its cations' strongest Bragg peak is over half a perfect crystal's. Glassy ones have 0.15 to 0.4 of it, and some lie between.", "The hybrid's gaps of these glasses can miss those of real films by about 2 eV either way. Silica's is 9.9 eV against a measured 8.9 (Afanas'ev and Stesmans, 2000)."], "quench_ps": 14.7, "partly_crystallised": false, "density_g_cm3": 6.207, "optical_permittivity_zz": 4.669, "gap_ev": {"r2scan": 4.256, "hse06": 5.341, "dielectric_dependent_pbe0": 5.767, "dielectric_dependent_pbe0_with_vibrations": 5.426}, "cations": {"Hf": {"anions_around": 6.429, "median_bond_angstrom": 2.103}, "Zr": {"anions_around": 6.679, "median_bond_angstrom": 2.144}}, "largest_force_left_ev_angstrom": 0.092, "structure_from_learned_potential": {"lattice_angstrom": [[10.957, 0.0, 0.0], [0.0, 10.957, 0.0], [0.0, 0.0, 10.957]], "sites_fractional": [["Hf", 0.0629, 0.6159, 0.1489], ["O", 0.2421, 0.8609, 0.8039], ["O", 0.9143, 0.7043, 0.2191], ["Zr", 0.4911, 0.4691, 0.3006], ["O", 0.6759, 0.6139, 0.1244], ["O", 0.1907, 0.5408, 0.0139], ["O", 0.4021, 0.1278, 0.5639], ["O", 0.7847, 0.256, 0.1124], ["O", 0.7974, 0.8055, 0.4085], ["O", 0.2129, 0.3163, 0.0404], ["O", 0.0083, 0.2341, 0.0013], ["O", 0.949, 0.9762, 0.586], ["O", 0.4188, 0.5838, 0.173], ["O", 0.5778, 0.3889, 0.1453], ["Zr", 0.797, 0.2499, 0.6473], ["Hf", 0.417, 0.9321, 0.5606], ["Zr", 0.7457, 0.6558, 0.2965], ["O", 0.3951, 0.7461, 0.5627], ["Hf", 0.3892, 0.5715, 0.6169], ["Zr", 0.5893, 0.2036, 0.0832], ["O", 0.2561, 0.364, 0.6088], ["Zr", 0.8464, 0.2032, 0.9295], ["Zr", 0.2047, 0.4406, 0.4232], ["O", 0.8298, 0.0439, 0.0166], ["O", 0.4132, 0.2416, 0.0965], ["O", 0.4986, 0.4001, 0.6175], ["O", 0.8509, 0.5678, 0.4593], ["Zr", 0.3495, 0.2371, 0.7356], ["O", 0.0355, 0.7532, 0.477], ["O", 0.0546, 0.7606, 0.7276], ["O", 0.3717, 0.5213, 0.434], ["O", 0.3807, 0.0643, 0.2703], ["Zr", 0.6155, 0.0374, 0.7902], ["Zr", 0.1744, 0.1377, 0.9748], ["O", 0.9327, 0.2995, 0.7828], ["Zr", 0.0752, 0.4069, 0.9354], ["O", 0.3036, 0.4098, 0.2471], ["O", 0.4924, 0.5416, 0.9567], ["O", 0.231, 0.9606, 0.0249], ["Zr", 0.8485, 0.1007, 0.2035], ["Hf", 0.9077, 0.3974, 0.3818], ["O", 0.3399, 0.7371, 0.9699], ["Hf", 0.9578, 0.8958, 0.9858], ["Zr", 0.2937, 0.2241, 0.2444], ["Zr", 0.5419, 0.2396, 0.5227], ["Zr", 0.5125, 0.7071, 0.0698], ["O", 0.7848, 0.1138, 0.7777], ["Zr", 0.707, 0.7198, 0.8131], ["O", 0.3141, 0.0972, 0.8521], ["O", 0.8185, 0.6442, 0.6722], ["Zr", 0.7678, 0.9439, 0.5318], ["Zr", 0.1005, 0.9464, 0.7001], ["Zr", 0.0426, 0.1136, 0.4462], ["Zr", 0.7015, 0.528, 0.5682], ["O", 0.5722, 0.6035, 0.6965], ["O", 0.7269, 0.4057, 0.7072], ["O", 0.8291, 0.8048, 0.9102], ["O", 0.6766, 0.3125, 0.9336], ["O", 0.3084, 0.5807, 0.7722], ["O", 0.574, 0.9398, 0.4593], ["O", 0.8044, 0.4718, 0.251], ["O", 0.1989, 0.6054, 0.5418], ["O", 0.879, 0.017, 0.3726], ["O", 0.0649, 0.4912, 0.2978], ["O", 0.1697, 0.1129, 0.1702], ["O", 0.5666, 0.8048, 0.9127], ["O", 0.2287, 0.9143, 0.5659], ["O", 0.4298, 0.8827, 0.1206], ["Zr", 0.3826, 0.9114, 0.917], ["O", 0.5506, 0.2019, 0.7291], ["O", 0.6546, 0.0784, 0.2179], ["O", 0.9446, 0.2273, 0.3044], ["O", 0.9416, 0.2494, 0.5384], ["O", 0.476, 0.2885, 0.3617], ["O", 0.0435, 0.0157, 0.8711], ["O", 0.6949, 0.1197, 0.5505], ["O", 0.0668, 0.5091, 0.773], ["O", 0.464, 0.9452, 0.7343], ["O", 0.731, 0.3524, 0.4833], ["O", 0.0642, 0.7446, 0.0069], ["O", 0.4111, 0.3504, 0.8678], ["O", 0.7172, 0.5521, 0.8996], ["O", 0.9648, 0.9447, 0.1655], ["Zr", 0.7504, 0.4586, 0.0665], ["Zr", 0.9972, 0.6234, 0.6117], ["O", 0.0345, 0.4467, 0.5289], ["O", 0.6125, 0.7858, 0.2348], ["O", 0.61, 0.5734, 0.4048], ["O", 0.9469, 0.4921, 0.0447], ["Zr", 0.225, 0.7659, 0.4503], ["O", 0.1729, 0.2765, 0.8202], ["Zr", 0.5302, 0.9392, 0.2769], ["Zr", 0.1941, 0.6879, 0.8618], ["Zr", 0.3646, 0.4349, 0.046], ["Hf", 0.9692, 0.8467, 0.3297], ["O", 0.1258, 0.1339, 0.6238], ["O", 0.5539, 0.0643, 0.9578], ["O", 0.7023, 0.8852, 0.6918], ["O", 0.1537, 0.7546, 0.2569], ["Hf", 0.0816, 0.3164, 0.6626], ["O", 0.3606, 0.8595, 0.3578], ["O", 0.1208, 0.9638, 0.3604], ["Zr", 0.5735, 0.4381, 0.8195], ["Zr", 0.2489, 0.9371, 0.2081], ["O", 0.175, 0.2518, 0.3964]]}, "structure_after_r2scan": {"lattice_angstrom": [[10.832, 0.052, 0.072], [0.052, 11.153, 0.146], [0.072, 0.146, 10.905]], "sites_fractional": [["Hf", 0.0597, 0.6122, 0.148], ["O", 0.2843, 0.8853, 0.79], ["O", 0.9072, 0.7075, 0.2092], ["Zr", 0.5016, 0.4562, 0.3152], ["O", 0.6798, 0.6059, 0.1186], ["O", 0.197, 0.5517, 0.0169], ["O", 0.3776, 0.1053, 0.6131], ["O", 0.7758, 0.2432, 0.1024], ["O", 0.7795, 0.8056, 0.3982], ["O", 0.2237, 0.3235, 0.0273], ["O", 0.0067, 0.2477, 0.9883], ["O", 0.9353, 0.9725, 0.5836], ["O", 0.4263, 0.5722, 0.1841], ["O", 0.5736, 0.3875, 0.137], ["Zr", 0.7592, 0.2518, 0.6324], ["Hf", 0.3992, 0.9227, 0.6333], ["Zr", 0.7416, 0.6558, 0.2859], ["O", 0.3949, 0.76, 0.5536], ["Hf", 0.3919, 0.5885, 0.6232], ["Zr", 0.5795, 0.2114, 0.0557], ["O", 0.2505, 0.3405, 0.5931], ["Zr", 0.8485, 0.1985, 0.9114], ["Zr", 0.2113, 0.4378, 0.4281], ["O", 0.8186, 0.0335, 0.002], ["O", 0.4135, 0.2297, 0.1256], ["O", 0.4327, 0.4288, 0.7097], ["O", 0.8559, 0.5748, 0.434], ["Zr", 0.3658, 0.2552, 0.73], ["O", 0.0345, 0.7573, 0.48], ["O", 0.0741, 0.7676, 0.7381], ["O", 0.3891, 0.5002, 0.4586], ["O", 0.3921, 0.0734, 0.3572], ["Zr", 0.6883, 0.9607, 0.8552], ["Zr", 0.1693, 0.147, 0.9734], ["O", 0.9106, 0.287, 0.7592], ["Zr", 0.0898, 0.418, 0.9322], ["O", 0.3135, 0.3972, 0.2619], ["O", 0.4767, 0.546, 0.9533], ["O", 0.179, 0.9486, 0.008], ["Zr", 0.8293, 0.0928, 0.2009], ["Hf", 0.9113, 0.3941, 0.3806], ["O", 0.3543, 0.7748, 0.9989], ["Hf", 0.9732, 0.904, 0.9827], ["Zr", 0.3056, 0.2086, 0.2744], ["Zr", 0.5224, 0.1484, 0.4924], ["Zr", 0.5157, 0.6909, 0.0675], ["O", 0.7572, 0.1095, 0.7702], ["Zr", 0.727, 0.7005, 0.8023], ["O", 0.326, 0.1141, 0.8766], ["O", 0.8431, 0.636, 0.6674], ["Zr", 0.7537, 0.9389, 0.5237], ["Zr", 0.0818, 0.9574, 0.6884], ["Zr", 0.024, 0.1149, 0.4363], ["Zr", 0.7192, 0.5383, 0.5555], ["O", 0.5826, 0.6165, 0.6892], ["O", 0.7127, 0.4162, 0.6949], ["O", 0.8368, 0.831, 0.8843], ["O", 0.6962, 0.3171, 0.9201], ["O", 0.2885, 0.6211, 0.7675], ["O", 0.5506, 0.9517, 0.4827], ["O", 0.8034, 0.4639, 0.2457], ["O", 0.2078, 0.6091, 0.5296], ["O", 0.8762, 0.0055, 0.3665], ["O", 0.072, 0.4924, 0.2923], ["O", 0.191, 0.1127, 0.1656], ["O", 0.6021, 0.7922, 0.925], ["O", 0.2211, 0.9161, 0.5653], ["O", 0.4031, 0.9681, 0.1272], ["Zr", 0.4008, 0.9532, 0.9317], ["O", 0.5562, 0.2391, 0.6495], ["O", 0.6437, 0.0677, 0.2237], ["O", 0.9275, 0.2196, 0.2965], ["O", 0.9294, 0.248, 0.5287], ["O", 0.4857, 0.2836, 0.376], ["O", 0.0294, 0.0353, 0.8563], ["O", 0.7097, 0.1183, 0.5102], ["O", 0.0635, 0.4912, 0.7614], ["O", 0.5103, 0.9535, 0.7735], ["O", 0.7434, 0.3731, 0.4743], ["O", 0.0558, 0.741, 0.9982], ["O", 0.4627, 0.3128, 0.9118], ["O", 0.725, 0.5487, 0.9011], ["O", 0.9654, 0.9484, 0.1601], ["Zr", 0.7599, 0.4479, 0.0687], ["Zr", 0.0284, 0.6241, 0.627], ["O", 0.0356, 0.4463, 0.5268], ["O", 0.5909, 0.7859, 0.2197], ["O", 0.6097, 0.5788, 0.4038], ["O", 0.9523, 0.4924, 0.041], ["Zr", 0.2256, 0.7823, 0.4459], ["O", 0.1744, 0.2767, 0.8115], ["Zr", 0.5095, 0.9358, 0.2819], ["Zr", 0.2144, 0.7275, 0.8831], ["Zr", 0.376, 0.4232, 0.0635], ["Hf", 0.9634, 0.839, 0.3275], ["O", 0.1092, 0.1276, 0.6132], ["O", 0.5679, 0.0548, 0.9667], ["O", 0.711, 0.863, 0.686], ["O", 0.1361, 0.7561, 0.2476], ["Hf", 0.0697, 0.3056, 0.6544], ["O", 0.3457, 0.8396, 0.3146], ["O", 0.1175, 0.958, 0.3558], ["Zr", 0.5771, 0.4429, 0.8265], ["Zr", 0.222, 0.9278, 0.1912], ["O", 0.156, 0.2523, 0.3896]]}, "run_times": ["r²SCAN and HSE06 on the channel's crystal in our DFT code (8 atoms): 52 s on 16 vCPUs (AMD EPYC).", "melt, quench and vibrations of the glass with PET-MAD, 6 runs (105 atoms): 776 to 2,480 s each on 4 vCPUs (AMD EPYC, Intel Xeon).", "r²SCAN relaxation of the glass in our DFT code, 6 runs (105 atoms): 126 to 591 s each on 16 vCPUs (AMD EPYC, Intel Xeon).", "levels of the glass in our DFT code, once with HSE06 and twice with dielectric-dependent PBE0, 6 runs (105 atoms): 230 to 538 s each on 16 vCPUs (AMD EPYC, Intel Xeon).", "melt and quench of the insulator on the channel with PET-MAD, 10 runs (250 atoms): 624 to 1,853 s each on 16 vCPUs (AMD EPYC, Intel Xeon).", "r²SCAN relaxation of the stack in our DFT code, 10 runs (250 atoms): 372 to 615 s each on 16 vCPUs (AMD EPYC, Intel Xeon)."]}